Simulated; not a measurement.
{"material": "amorphous Si₇₇Zr₁₂Ti₁₁ oxide", "family": "silicate glasses and oxynitrides", "design": {"base": "Si", "second": "Zr", "second_percent": 12, "third": "Ti", "third_percent": 11, "fourth": null, "fourth_percent": 0, "nitrogen": 0}, "nominal_atomic_percent": {"O": 66.67, "Si": 25.67, "Ti": 3.67, "Zr": 4.0}, "method": "One cell of this glass, which learned potentials quenched from the melt and DFT then relaxed. One cell's values scatter about the glass's. Springs kept the hot anions from pairing. So fast a quench leaves more disorder than a real glass has, and the composition may really crystallise or unmix. VASP then calculated the cells in r²SCAN+rVV10 at one k-point, without spin. A cell counts as relaxed if no force is over 0.15 eV/Å. A learned potential proposes how the ions follow a strain or a field, and directions in which it slides are pinned. That can leave one cell's modulus a fifth too high. The moduli are Voigt's averages, an upper bound. Neighbours are counted within 1.32 times the cation's usual distance to its three nearest anions, and their means are over the cations. The mean bond length averages each kind of bond's median. The formation energy is from the elements' crystals and molecules, whose runs had their own cutoff and k-meshes, with no correction. The electrons' responses are plain r²SCAN's. The spectrum is of independent electrons on a finer mesh, with the empty bands raised by HSE06's shift. Tauc's line is fitted where α is 30,000 to 100,000 per cm, and no gap is given where it ends well below the cells' lowest transitions. The index is at 633 nm, from ε∞ in a finite field, with that spectrum's dispersion.", "check_against_measurements": {"summary": "Against measurements on dense films and bulk glasses of oxides and oxynitrides, this method's mean error, and its root-mean-square error in a change, were: density 1% low and 5% (45 cases); Young's modulus 18% low and 21% (29 cases); index 1% high and 3% (34 cases); dielectric constant κ 3% low and 37% (76 cases); Tauc gap 13% low and 23% (31 cases, and 1 with no value). Over amorphous materials of all sorts, they were 1% high and 2% for 50 bond lengths, and 1% high and 13% for 53 coordination numbers. No formation energy or thermal conductivity was compared.", "properties": {"density": {"bar": "met", "least_change_taken_as_resolved": "12%"}, "Young's modulus": {"bar": "missed, with an error in a change of 21% (23% among films), against a bar of 11% and 64% for predicting no change", "least_change_taken_as_resolved": "26%"}, "refractive index": {"bar": "missed, with an error in a change of 4.1% among films, against a bar of 3.5% and 19% for predicting no change", "least_change_taken_as_resolved": "7%"}, "dielectric constant κ": {"bar": "missed, with an error in a change of 37% (45% among films), against a bar of 15% and 90% for predicting no change", "least_change_taken_as_resolved": "45%"}, "Tauc gap": {"bar": "missed, with an error in a change of 23%, against a bar of 9% and 39% for predicting no change", "least_change_taken_as_resolved": "26%"}, "mean bond length": {"bar": "missed, with an error in a change of 2.7% among films, against a bar of 2% and 22% for predicting no change", "least_change_taken_as_resolved": "4%"}, "mean coordination number": {"bar": "missed, with an error in a change of 13% (15% among films), against a bar of 10% and 69% for predicting no change", "least_change_taken_as_resolved": "17%"}}}, "atoms_in_the_cell": {"O": 68, "Si": 26, "Ti": 4, "Zr": 4}, "density_g_per_cm3": 2.709, "youngs_modulus_gpa": 74.697, "mean_coordination": 4.324, "mean_bond_length_angstrom": 1.732, "formation_energy_ev_per_atom": -3.054, "static_dielectric_constant": 5.886, "refractive_index": 1.625, "tauc_gap_ev": 4.909, "bulk_modulus_gpa": 46.868, "shear_modulus_gpa": 30.257, "electronic_dielectric_constant": 2.588, "hse06_gap_between_levels_at_gamma_ev": 4.443, "failures": [], "structure_from_the_learned_potential": {"cubic_cell_side_angstrom": 11.345, "positions_angstrom": {"O": [[8.512, 4.081, 6.259], [5.058, 11.159, 1.221], [0.72, 4.404, 9.203], [1.12, 7.419, 0.979], [6.989, 8.04, 8.122], [0.622, 2.787, 0.118], [9.961, 1.605, 2.526], [6.272, 2.758, 6.055], [9.33, 10.474, 1.616], [7.093, 6.771, 1.79], [3.024, 7.249, 2.935], [3.848, 1.996, 5.477], [1.391, 6.373, 5.676], [7.956, 6.678, 4.554], [1.501, 9.717, 9.699], [3.263, 9.094, 7.884], [4.24, 0.952, 9.279], [1.332, 1.487, 6.145], [7.938, 8.761, 3.096], [2.929, 2.983, 10.162], [7.057, 5.396, 8.122], [10.459, 9.437, 3.539], [10.55, 4.926, 4.904], [5.573, 7.444, 3.755], [3.118, 5.233, 10.593], [10.869, 8.106, 10.274], [9.316, 4.388, 8.875], [9.856, 7.86, 1.387], [10.286, 2.427, 5.385], [3.929, 10.657, 5.952], [2.871, 7.641, 10.049], [3.868, 5.702, 4.927], [10.652, 5.735, 0.001], [5.294, 2.85, 3.458], [10.5, 7.469, 5.16], [6.341, 0.025, 10.314], [2.843, 2.725, 7.797], [10.554, 0.17, 6.871], [10.513, 10.655, 9.646], [1.557, 0.915, 9.317], [11.098, 8.965, 7.701], [7.364, 1.91, 1.967], [9.197, 3.46, 0.824], [5.011, 6.555, 9.156], [2.993, 5.451, 7.52], [6.365, 9.001, 0.317], [6.383, 9.638, 6.156], [5.935, 0.501, 7.236], [2.141, 5.022, 1.729], [9.991, 1.733, 9.756], [4.182, 9.813, 10.362], [8.701, 3.585, 3.568], [4.882, 6.844, 0.401], [8.349, 1.613, 7.45], [3.323, 2.481, 1.477], [8.72, 8.784, 6.163], [5.817, 0.556, 4.651], [9.138, 6.384, 7.042], [0.525, 6.4, 3.204], [0.528, 0.029, 1.226], [1.565, 9.523, 5.779], [3.715, 8.163, 5.397], [7.221, 6.805, 10.468], [6.363, 2.425, 8.811], [8.233, 10.398, 8.143], [5.524, 2.407, 11.212], [2.083, 3.921, 5.588], [11.24, 0.099, 4.513]], "Si": [[11.323, 9.275, 9.264], [8.546, 4.973, 7.621], [8.962, 7.227, 5.707], [3.995, 6.57, 10.423], [6.761, 1.891, 7.34], [4.047, 7.147, 4.196], [2.884, 1.746, 9.146], [3.084, 9.33, 6.294], [2.997, 9.139, 9.488], [10.961, 7.272, 0.318], [5.475, 10.317, 11.255], [0.125, 6.205, 4.715], [7.537, 9.271, 7.245], [6.428, 7.375, 0.431], [8.759, 2.669, 2.166], [5.5, 10.974, 5.954], [5.344, 2.142, 4.855], [5.663, 1.474, 9.928], [1.768, 6.519, 2.168], [9.447, 3.743, 4.982], [11.175, 1.171, 5.706], [7.115, 7.384, 3.302], [2.543, 2.514, 6.186], [2.654, 5.396, 5.961], [6.6, 6.695, 8.956], [9.37, 9.046, 2.37]], "Ti": [[2.349, 3.572, 0.605], [10.683, 11.318, 2.568], [9.412, 0.475, 8.397], [2.393, 4.479, 8.988]], "Zr": [[10.319, 3.951, 10.564], [0.204, 0.836, 10.765], [10.994, 9.59, 5.741], [5.389, 1.749, 1.724]]}}, "structure_relaxed_by_dft": {"cubic_cell_side_angstrom": 11.332, "positions_angstrom": {"O": [[8.503, 4.082, 6.248], [5.034, 11.146, 1.228], [0.711, 4.373, 9.191], [1.13, 7.414, 0.967], [6.968, 8.03, 8.098], [0.613, 2.767, 0.128], [9.966, 1.591, 2.506], [6.276, 2.776, 6.06], [9.342, 10.464, 1.588], [7.079, 6.752, 1.788], [3.027, 7.243, 2.931], [3.857, 2.017, 5.477], [1.389, 6.376, 5.67], [7.956, 6.672, 4.541], [1.487, 9.714, 9.708], [3.25, 9.109, 7.879], [4.249, 0.963, 9.265], [1.344, 1.473, 6.12], [7.924, 8.76, 3.072], [2.914, 2.973, 10.161], [7.042, 5.39, 8.099], [10.447, 9.419, 3.519], [10.539, 4.925, 4.887], [5.569, 7.462, 3.758], [3.106, 5.22, 10.586], [10.852, 8.078, 10.255], [9.301, 4.376, 8.863], [9.845, 7.838, 1.374], [10.284, 2.429, 5.393], [3.925, 10.665, 5.937], [2.854, 7.632, 10.027], [3.871, 5.699, 4.93], [10.667, 5.706, 0.006], [5.297, 2.881, 3.453], [10.491, 7.467, 5.149], [6.342, 0.02, 10.312], [2.83, 2.723, 7.791], [10.555, 0.177, 6.889], [10.489, 10.637, 9.649], [1.556, 0.909, 9.302], [11.078, 8.952, 7.694], [7.357, 1.865, 1.974], [9.164, 3.442, 0.82], [4.993, 6.549, 9.137], [2.984, 5.44, 7.519], [6.356, 8.988, 0.325], [6.38, 9.642, 6.135], [5.929, 0.517, 7.226], [2.134, 5.012, 1.728], [9.991, 1.726, 9.751], [4.172, 9.809, 10.355], [8.692, 3.557, 3.563], [4.867, 6.838, 0.395], [8.357, 1.616, 7.435], [3.295, 2.455, 1.48], [8.713, 8.778, 6.153], [5.821, 0.583, 4.639], [9.139, 6.381, 7.038], [0.525, 6.399, 3.191], [0.567, 0.013, 1.239], [1.559, 9.533, 5.768], [3.705, 8.161, 5.4], [7.208, 6.796, 10.447], [6.386, 2.423, 8.82], [8.222, 10.389, 8.134], [5.514, 2.405, 11.215], [2.065, 3.922, 5.585], [11.202, 0.088, 4.52]], "Si": [[11.301, 9.258, 9.257], [8.536, 4.97, 7.609], [8.955, 7.221, 5.699], [3.979, 6.562, 10.407], [6.768, 1.9, 7.339], [4.047, 7.149, 4.197], [2.883, 1.742, 9.135], [3.078, 9.338, 6.286], [2.984, 9.137, 9.483], [10.956, 7.252, 0.315], [5.466, 10.302, 11.251], [0.125, 6.205, 4.702], [7.526, 9.266, 7.232], [6.418, 7.361, 0.428], [8.749, 2.643, 2.165], [5.497, 10.98, 5.938], [5.35, 2.17, 4.853], [5.671, 1.473, 9.929], [1.773, 6.517, 2.161], [9.44, 3.739, 4.976], [11.164, 1.167, 5.71], [7.107, 7.379, 3.295], [2.54, 2.517, 6.176], [2.649, 5.395, 5.955], [6.585, 6.688, 8.935], [9.361, 9.033, 2.349]], "Ti": [[2.328, 3.558, 0.611], [10.69, 11.29, 2.564], [9.4, 0.479, 8.405], [2.385, 4.474, 8.982]], "Zr": [[10.298, 3.93, 10.557], [0.216, 0.807, 10.765], [10.976, 9.582, 5.739], [5.376, 1.743, 1.739]]}}, "run_times": ["melt and quench on the learned potential PET-MAD-S 1.6 (with VASP's single points, to correct its pressure), 6 runs (99 to 102 atoms): 5,128 to 7,530 s each on 4 vCPUs (AMD EPYC).", "r²SCAN+rVV10 relaxation in VASP, 6 runs (99 to 102 atoms): 432 to 2,558 s each on 16 vCPUs (AMD EPYC, Intel Xeon).", "r²SCAN response to a field in VASP, 4 runs (99 to 102 atoms): 1,857 to 4,649 s each on 16 vCPUs (AMD EPYC).", "r²SCAN+rVV10 force constants in VASP, 4 runs (99 to 102 atoms): 584 to 766 s each on 16 vCPUs (AMD EPYC, Intel Xeon).", "r²SCAN+rVV10 elastic constants in VASP, 6 runs (99 to 102 atoms): 681 to 1,827 s each on 16 vCPUs (AMD EPYC).", "HSE06 levels in VASP, 4 runs (99 to 102 atoms): 85 to 255 s each on 16 vCPUs (AMD EPYC, Intel Xeon).", "r²SCAN optical spectrum in VASP, 4 runs (99 to 102 atoms): 551 to 1,025 s each on 16 vCPUs (AMD EPYC, Intel Xeon).", "r²SCAN response to a field in VASP (again, by damped steps, as the Born charges had missed their sum rule), 2 runs (99 atoms): 3,027 to 3,249 s each on 16 vCPUs (AMD EPYC)."]}